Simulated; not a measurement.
{"step": "Mo(NH3)(CO)5* → Mo(NH3)(CO)4* + CO*", "face": "β-Mo₂N(001)", "about": "Part of a network of reactions for the thermal atomic layer deposition of Mo2N on itself. The slab was cut from the crystal at rev-vdW-DF2's lattice (a = 4.244, c = 7.987 Å), and is 10.3 Å thick, with its lowest 67% of atoms held and Mo and N outermost. In rev-vdW-DF2 it had the lowest surface energy of 12 endings with the film's own formula, of 8 low-index faces that aren't polar, each in its smallest cell. In rev-vdW-DF2's tests of this slab with Cl, CO and an adatom, a finer k-mesh than the energies' moved an energy of adsorption by up to 0.03 eV (1.3%), a wider cell (where the site was the same) by 0.01 eV (0.4%), and more held layers by 0.01 eV (0.6%), where the percentages are of those energies' mean size. In rev-vdW-DF2 3.5% of the bulk crystal's phonon modes are imaginary, down to 125i cm⁻¹, so it may distort, though this slab didn't. By that functional's static energies this ending would take up more N wherever the film is stable, so a lone fragment here binds to a face that would probably be partly covered. Vibrations are taken on a rigid slab, so by the reduced mass the stretch of a bond to one of its N, other than H's, can be a quarter or more too low. The film is taken to be this form of the crystal, though it may grow in another, or be amorphous.", "method": "Plane-wave PAW DFT in our DFT code. rev-vdW-DF2 made the structures and vibrations, from starts that learned potentials proposed, and r²SCAN+rVV10, optB88-vdW and RPBE are single points on those structures. optB88-vdW is close kin to rev-vdW-DF2, so their agreement shows little, and RPBE has no dispersion, so it binds large fragments too weakly. A star marks what is adsorbed. Each fragment is alone in its cell on a clean face, where a film that grows is crowded and rough. Energies are electronic, with no zero-point energy unless they say so. The slab is Mo108N54, with its lowest 108 atoms held, in a cell of 1.62 nm² by 30 Å, with a dipole correction. Its k-mesh is 2×2 shifted for structures and 2×2 shifted for energies, which are extrapolated from a Gaussian smearing of 0.2 eV. Each energy had a search for lower electronic states. rev-vdW-DF2's also tested for a magnet, and the other methods have spin only where it found one. Wavenumbers are with the slab held still, so by the reduced mass the stretch of a bond to one of its atoms is too low, by up to about half where that atom is much the lighter. Reactants and products are each at their lowest found, and apart, from runs that aren't among those timed here. Atoms count as bonded within 1.22 times the sum of their covalent radii plus 0.1 Å, and hollows of different stacking aren't told apart.", "search": "The learned potential PET-MAD began 18 scans and 40 guesses with the bonds half made, and refined the lowest, which it also tried at 24 other places. Another learned potential climbed from 32 copies of the lowest tops. DFT tried 4 of the lowest paths, and a lower one may exist. Moves between sites and conformers are taken to be faster than the step. One calculator jumped between all these structures, which is the likely cause of any warning on its trajectory's energy.", "known_errors": ["Against 15 barriers of small molecules on Ru, Rh, Ir and NiAl, derived from measurements (three are those of functionals that match molecular beams, one of them RPBE), the mean absolute error was 0.41 eV (46% of the mean size) in rev-vdW-DF2, 0.50 (55%) in r²SCAN+rVV10, 0.35 (39%) in optB88-vdW and 0.16 (18%) in RPBE. On average rev-vdW-DF2 put the 7 from the gas 0.56 eV (77%) too low, the 5 splittings on the surface 0.29 eV (31%) too low and the 3 recombinations 0.28 eV (22%) too high. In rev-vdW-DF2, 29 differences between them of over 0.2 eV (0.87 on average) were 58% off, and 86% had the right sign. So rev-vdW-DF2 missed our pass mark (0.2 eV and 25%, with differences under 50% off and 85% right in sign). RPBE met it. Trends between faces are barely tested. No measured case had a halogen, a precursor or a large ligand, or was on Mo or a silicide.", "In all 26 whole reactions that were checked against tabulated enthalpies (of metal halides, carbonyls and RuO₄), all four methods put the way from the gaseous precursor to the film too far uphill, by a mean 1.6 to 1.9 eV a molecule (47% to 57% of the mean size). Their spread doesn't show this error, and how it's shared among the steps is unknown.", "A random 162 steps were searched again on PET-MAD alone, about three times as hard and from another seed. In rev-vdW-DF2 its top was over 0.1 eV lower (about 14% of a typical barrier) in 24, and that much higher in 11. Only 10 of the lower ones were converged saddles that lead to the products, and those were at most 0.5 eV lower.", "As a test of the program alone, VASP made r²SCAN+rVV10 single points on the same structures for 1099 steps of smaller fragments without spin. Its barriers differed from our DFT code's by a mean 0.004 eV (0.6% of their mean size), and by at most 0.03."], "outcome": "The top is a saddle that was converged on DFT's forces, with a negative curvature along its mode. DFT relaxations from its two sides gave the structures before and after it. Those could stop at 0.05 eV/Å, so either may be a shelf and no true minimum. The saddle's mode hardly changes the reacting Mo–O distance, so it's mainly another motion, such as a turn, a slide or an approach to the slab.", "top_above_the_reactants_eV": {"rev-vdW-DF2": 0.49, "r²SCAN+rVV10": 0.57, "optB88-vdW": 0.52, "RPBE": 0.36, "range": "0.21 eV, 43% of their mean size (0.08 eV without RPBE)"}, "reaction_energy_eV": {"rev-vdW-DF2": -1.13, "r²SCAN+rVV10": -1.12, "optB88-vdW": -0.96, "RPBE": -0.92, "range": "0.21 eV, 20% of their mean size (0.17 eV without RPBE)", "signs": "agree"}, "rates": {"about": "By transition-state theory, at kT/h over the highest in free energy of the top and the two sides, with no tunnelling, diffusion or count of equivalent paths. Where two fragments meet, a constant is per site, and is to be multiplied by both coverages. The adsorbate's atoms vibrate harmonically on a rigid slab, with imaginary modes and those under 50 cm⁻¹ raised to that, which understates the entropy of what is loosely bound.", "°C": [200, 300, 400], "forward": {"rev-vdW-DF2_zero_point_change_to_the_top_eV": -0.02, "rev-vdW-DF2_prefactor_over_the_top_at_300_°C_per_s": "6.7e+12", "log10_rate_constant_per_s": {"rev-vdW-DF2": [7.9, 8.8, 9.4], "r²SCAN+rVV10": [7.0, 8.0, 8.8], "optB88-vdW": [7.5, 8.5, 9.1], "RPBE": [9.2, 9.9, 10.3], "range": [2.2, 1.9, 1.5], "range_without_RPBE": [0.9, 0.8, 0.6]}}, "backward": {"rev-vdW-DF2_zero_point_change_to_the_top_eV": 0.03, "rev-vdW-DF2_prefactor_over_the_top_at_300_°C_per_s": "5.7e+12", "log10_rate_constant_per_s": {"rev-vdW-DF2": [-4.8, -1.7, 0.4], "r²SCAN+rVV10": [-5.5, -2.3, -0.1], "optB88-vdW": [-3.3, -0.5, 1.5], "RPBE": [-1.1, 1.3, 3.0], "range": [4.4, 3.6, 3.1], "range_without_RPBE": [2.2, 1.8, 1.6]}}}, "in_rev-vdW-DF2": {"apart": {"Mo(NH3)(CO)5*": "Mo to 1 Mo; C to 2 Mo (×2); O to 2 Mo (×2); O to 1 Mo", "Mo(NH3)(CO)4*": "Mo to 4 Mo and 1 N; C to 3 Mo (×2); O to 2 Mo (×2)", "CO*": "C to 4 Mo; O to 1 Mo"}, "along_the_path": {"before": {"eV_against_the_top_on_the_structures_mesh": -0.32, "parting_Mo1–O7_Å": 2.43, "bonded": "Mo to 2 Mo; C to 3 Mo; O to 2 Mo; C to 4 Mo; O to 1 Mo (×2)"}, "top": {"eV_against_the_top_on_the_structures_mesh": 0.0, "parting_Mo1–O7_Å": 2.74, "bonded": "Mo to 2 Mo; C to 3 Mo; O to 2 Mo; C to 4 Mo; O to 1 Mo (×2); C to 2 Mo"}, "after": {"eV_against_the_top_on_the_structures_mesh": -1.3, "parting_Mo1–O7_Å": 4.04, "bonded": "Mo to 4 Mo and 1 N; C to 2 Mo (×2); O to 2 Mo (×2); C to 4 Mo; O to 1 Mo"}}, "at_the_top": {"bonds_to_the_slab_Å": {"Mo1–Mo(s)": [3.0, 3.13], "C2–Mo(s)": [2.09, 2.17, 2.64], "O3–Mo(s)": [2.14, 2.27], "C6–Mo(s)": [2.16, 2.19, 2.27, 2.36], "O7–Mo(s)": [2.25], "C10–Mo(s)": [2.59, 2.67], "O11–Mo(s)": [2.53]}, "own_bonds_Å": {"Mo1–C2": 2.21, "C2–O3": 1.36, "Mo1–C4": 1.93, "C4–O5": 1.17, "C6–O7": 1.33, "Mo1–C8": 2.03, "C8–O9": 1.16, "Mo1–C10": 1.96, "C10–O11": 1.22, "Mo1–N12": 2.31}, "bader_charge_e": -2.5, "bader_charges_e": {"Mo1": 1.38, "C2": -0.22, "O3": -1.1, "C4": 0.78, "O5": -1.13, "C6": -0.2, "O7": -1.09, "C8": 0.83, "O9": -1.11, "C10": 0.42, "O11": -1.18, "N12": -1.04}, "work_function_eV": {"clean": 4.16, "with_it": 4.32}, "d_band_centre_of_the_bonded_atoms_when_clean_eV": -0.31, "largest_move_of_a_slab_atom_Å": 0.33, "wavenumbers_cm-1": "79i 34 44 53 70 73 94 106 119 134 153 167 197 250 255 295 347 351 370 381 405 411 425 432 459 474 489 493 516 523 553 579 597 619 1051 1091 1168 1567 1600 1607 1905 1963 3338 3440 3467", "structure_Å": "Mo1 0.00 0.00 2.40; C2 -1.07 -1.33 0.99; O3 -2.02 -2.25 1.31; C4 -1.69 -0.03 3.34; O5 -2.72 -0.05 3.89; C6 2.68 -1.50 0.70; O7 2.57 -0.65 1.72; C8 0.76 1.02 3.98; O9 1.10 1.65 4.89; C10 -0.45 1.83 1.87; O11 -0.57 3.04 1.86; N12 0.72 -1.95 3.43; H13 1.73 -2.04 3.28; H14 0.54 -1.96 4.44; H15 0.26 -2.77 3.03; Mo(s) 0.61 -1.57 -0.23; Mo(s) -1.49 0.45 -0.16; Mo(s) -1.51 -3.63 -0.24; Mo(s) -3.50 -1.62 -0.29; Mo(s) 4.83 -1.60 -0.26; Mo(s) 2.88 0.45 -0.22; Mo(s) 2.78 -3.50 -0.20; Mo(s) 0.60 2.65 -0.35"}}, "notes": ["Whatever has over nine atoms other than H is in a wider cell than the rest. Each energy is taken against its own cell's clean slab."], "run_times": ["a search for a fragment's poses with the learned potential PET-MAD (177 atoms): 3,627 s on 16 vCPUs (Intel Xeon).", "a search for a step's saddles with the learned potential PET-MAD (177 atoms): 6,934 s on 16 vCPUs (Intel Xeon).", "rev-vdW-DF2 search for a saddle and its ends in our DFT code, with the learned potential PET-MAD choosing the steps, 2 runs (177 atoms): 1,701 to 15,592 s each on 16 vCPUs (AMD EPYC, Intel Xeon).", "rev-vdW-DF2 relaxation of a slab in our DFT code (162 atoms): 446 s on 16 vCPUs (Intel Xeon).", "rev-vdW-DF2 single point on a slab in our DFT code, with a search for lower electronic states, 3 runs (162 to 177 atoms): 199 to 871 s each on 16 vCPUs (AMD EPYC, Intel Xeon).", "r²SCAN+rVV10 single point on a slab in our DFT code, with a search for lower electronic states, 2 runs (162 to 177 atoms): 519 to 788 s each on 16 vCPUs (Intel Xeon).", "optB88-vdW single point on a slab in our DFT code, with a search for lower electronic states, 2 runs (162 to 177 atoms): 121 to 186 s each on 16 vCPUs (AMD EPYC).", "RPBE single point on a slab in our DFT code, with a search for lower electronic states, 2 runs (162 to 177 atoms): 101 to 127 s each on 16 vCPUs (AMD EPYC, Intel Xeon).", "searches for saddles and their ends with a learned potential, and not DFT (177 atoms): 50 s on one shared H100.", "rev-vdW-DF2 force constants of an adsorbate by finite differences in our DFT code, 3 runs (177 atoms): 1,601 to 2,155 s each on 16 vCPUs (AMD EPYC)."]}